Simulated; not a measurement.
{"formula": "Co2Mn3Cr(PO4)6", "space_group": "P1", "property": "relaxed structure and formation energy", "method": {"name": "r²SCAN+U (U = 2.3 eV on Co, 1.7 eV on Mn and 1 eV on Cr)", "program": "dft", "known_error": "On oxides and halides with a U in our tests, it missed measured formation enthalpies by 0.03 eV per atom and volumes by 1% on average. Its competing phases and elements may have used any of our builds. Put on one zero, their energies agreed within 0.13 meV per atom in nine of ten, but about one magnetic run in fifty ended in another state."}, "notes": ["A learned potential took the relaxation's first steps, and DFT finished it. No distortion of lower symmetry was looked for, except any that an order of spins or orbitals brings, so the crystal may be unstable against one.", "The hull is built from a list of measured and predicted phases of these elements, in the same method. Most of those were relaxed by a learned potential and then loosely by DFT, which in a few left the potential's cell as it was.", "The energies of the metals with a U, and of O₂, F₂ and Cl₂, each have a shift that is fitted to measured formation enthalpies.", "A label such as Co1 counts that element's sites, in the structure's order.", "The formation energy is relative to Co's fitted energy, Mn's fitted energy, Cr's fitted energy, black P (measured enthalpies usually start from red P or else from white P, which lies higher) and O₂'s fitted energy.", "In our tests on oxides, the gap in r²SCAN with a U missed measured ones by 0.5 eV on average, and was about as often too wide as too narrow.", "r²SCAN+U can choose the wrong magnetic order, or give one to a crystal that really has none.", "With a U, an order of the d orbitals can distort a crystal far more than it really does."], "caution": "Some of these results are doubtful; see the notes after them.", "values": {"formation_energy_eV_per_atom": -2.209, "energy_above_hull_meV_per_atom": 24, "band_gap_eV": 0.74, "gap_is_direct": false, "least_direct_gap_eV": 0.81, "density_g_per_cm3": 3.58, "volume_Å3_per_atom": 11.64, "magnetic_order": "ferrimagnetic", "kind_of_order_is_decided_in_this_method": false, "net_moment_μB_per_formula_unit": 7.0, "dimensions_of_bonding": 3, "is_polar": true, "nearest_neighbours_Å": {"P–O": 1.49, "Mn–O": 1.83, "Cr–O": 1.93, "Co–O": 2.05}, "neighbours": {"Co1 and Co2": "6 O at 2.05 to 2.20 Å", "Mn1": "6 O at 1.88 to 2.19 Å [MnO₆ octahedron, uneven bonds, angles 78 to 100°]", "Mn2 and Mn3": "6 O at 1.83 to 1.95 Å [MnO₆ octahedron, angles 79 to 97°]", "Cr": "6 O at 1.93 to 2.03 Å [CrO₆ octahedron, angles 80 to 98°]", "P1, P2, P3, P4, P5 and P6": "4 O at 1.49 to 1.57 Å", "O1, O2, O9, O13, O17, O18, O21 and O22": "1 P at 1.55 to 1.57 Å, 1 Mn at 1.90 to 1.98 Å and 1 Co at 2.13 to 2.20 Å", "O3, O7 and O11": "1 P at 1.50 Å and 1 Cr at 1.93 to 1.94 Å (P–O–Cr 152 to 154°)", "O4, O8, O12, O15, O16, O19, O20, O23 and O24": "1 P at 1.49 to 1.53 Å and 1 Mn at 1.83 to 2.01 Å (P–O–Mn 148 to 156°)", "O5, O10 and O14": "1 P at 1.53 to 1.55 Å, 1 Cr at 1.98 to 2.03 Å and 1 Co at 2.11 to 2.20 Å", "O6": "1 P at 1.52 Å, 1 Co at 2.05 Å and 1 Mn at 2.19 Å"}, "shortest_distances_of_other_pairs_Å": {"Co–Cr": 2.88, "Co–Mn": 2.89}, "lowest_mixture_of_other_formulas": [{"formula": "MnPO4", "space_group": "P2_1/c", "share_of_atoms": 0.5, "formation_energy_eV_per_atom": -2.34, "structure_is_by_analogy": true}, {"formula": "Co2P2O7", "space_group": "P2_1/c", "share_of_atoms": 0.306, "formation_energy_eV_per_atom": -2.133, "structure_is_from": "the Materials Project"}, {"formula": "CrPO4", "space_group": "Imma", "share_of_atoms": 0.167, "formation_energy_eV_per_atom": -2.47, "structure_is_from": "the Materials Project"}, {"formula": "O2", "share_of_atoms": 0.028}], "energy_above_that_mixture_meV_per_atom": 24}, "structure": {"cell": {"a": 8.292, "b": 8.364, "c": 8.408, "alpha": 119.55, "beta": 90.29, "gamma": 119.17}, "sites": [["Co", "1a", 0, 0, 0], ["Co", "1a", 0.4962, 0.9946, 0.4944], ["Mn", "1a", 0.134, 0.7083, 0.8524], ["Mn", "1a", 0.6393, 0.7129, 0.3552], ["Mn", "1a", 0.8541, 0.2791, 0.137], ["Cr", "1a", 0.3561, 0.2771, 0.6365], ["P", "1a", 0.0361, 0.7812, 0.5322], ["P", "1a", 0.2467, 0.4953, 0.0376], ["P", "1a", 0.4594, 0.2145, 0.25], ["P", "1a", 0.5385, 0.7895, 0.7478], ["P", "1a", 0.7462, 0.496, 0.9579], ["P", "1a", 0.9488, 0.1984, 0.4491], ["O", "1a", 0.0437, 0.8098, 0.7293], ["O", "1a", 0.0783, 0.3148, 0.057], ["O", "1a", 0.1119, 0.1749, 0.4821], ["O", "1a", 0.1937, 0.6312, 0.0093], ["O", "1a", 0.2374, 0.9592, 0.55], ["O", "1a", 0.2614, 0.0536, 0.0927], ["O", "1a", 0.3025, 0.3665, 0.8779], ["O", "1a", 0.3767, 0.8177, 0.8029], ["O", "1a", 0.4081, 0.6693, 0.2398], ["O", "1a", 0.4477, 0.1721, 0.4102], ["O", "1a", 0.507, 0.5744, 0.6945], ["O", "1a", 0.513, 0.4485, 0.3315], ["O", "1a", 0.5618, 0.8274, 0.5818], ["O", "1a", 0.5859, 0.3138, 0.7603], ["O", "1a", 0.6153, 0.1806, 0.1746], ["O", "1a", 0.6757, 0.6091, 0.1168], ["O", "1a", 0.7406, 0.9757, 0.9129], ["O", "1a", 0.7446, 0.0059, 0.4196], ["O", "1a", 0.8169, 0.377, 0.9962], ["O", "1a", 0.8808, 0.818, 0.4954], ["O", "1a", 0.9113, 0.6853, 0.9492], ["O", "1a", 0.9334, 0.168, 0.2487], ["O", "1a", 0.9673, 0.4049, 0.6042], ["O", "1a", 0.9942, 0.5571, 0.371]], "relaxed_in": "r²SCAN+U (U = 2.3 eV on Co, 1.7 eV on Mn and 1 eV on Cr)", "before_relaxation": {"source": "a calculated one from the Materials Project", "space_group": "R3", "cell": {"a": 8.577, "c": 20.68}, "sites": [["Co", "3a", 0, 0, 0], ["Co", "3a", 0, 0, 0.4992], ["Mn", "3a", 0, 0, 0.142], ["Mn", "3a", 0, 0, 0.6417], ["Mn", "3a", 0, 0, 0.8572], ["Cr", "3a", 0, 0, 0.3585], ["P", "9b", 0.0004, 0.292, 0.249], ["P", "9b", 0.0432, 0.6669, 0.4166], ["O", "9b", 0.0002, 0.808, 0.8119], ["O", "9b", 0.0038, 0.8061, 0.6875], ["O", "9b", 0.0048, 0.1994, 0.1865], ["O", "9b", 0.0206, 0.8351, 0.4238], ["O", "9b", 0.0218, 0.1822, 0.9219], ["O", "9b", 0.1367, 0.469, 0.9772], ["O", "9b", 0.1676, 0.4853, 0.242], ["O", "9b", 0.1705, 0.6885, 0.7431]]}}, "notes_on_the_results": {"notes": ["The crystal's relaxation began in space group R3 with 36 atoms in the primitive cell, and didn't keep that symmetry.", "Through its 6 O, Co1 shares faces with 2 Mn, and corners with 6 P. Through its 6 O, Co2 shares faces with 1 Mn and 1 Cr, and corners with 6 P. Through its 6 O, each Mn shares a face with 1 Co, and corners with 6 P. Through its 6 O, Cr shares a face with 1 Co, and corners with 6 P. Through its 4 O, each P shares corners with 2 Co, 3 Mn and 1 Cr.", "No other structure of this formula was found to lie lower.", "The magnetic order is undecided, since the lowest states are too close to rank with confidence.", "In rougher runs, whose k-points may differ, another magnetic order lies only 2.3 meV per Co or Mn or Cr atom above the one that is given, and has a gap in r²SCAN+U that is about 0.3 eV wider.", "Occupations of the d shells' natural orbitals, out of 1 for each spin, with U = 2.3 eV on Co and 1 eV on Cr and 1.7 eV on Mn: Co1, majority 1.00 × 2, 0.99 × 3 and minority 1.00, 0.99, 0.10, 0.09, 0.03; Co2, majority 1.00 × 3, 0.99 × 2 and minority 1.00, 0.99, 0.10, 0.08, 0.03; Mn1, majority 1.00, 0.99 × 2, 0.97, 0.39 and minority 0.22, 0.15, 0.08, 0.07, 0.06; Mn2, majority 0.99 × 3, 0.47, 0.45 and minority 0.29 × 2, 0.15, 0.14, 0.12. Other sites are left out.", "The electrons with a U may settle in several states, and this is the lowest that a search found in this cell. The orbitals with a U have less symmetry than the starting structure, and the atoms were free to follow.", "The band gap is indirect, from the zone-boundary point k = (0.5, −0.5, 0) to the zone-boundary point k = (0, 0.5, 0). Both edges of the gap belong to the majority spin. The least direct gap within one spin lies at a point near k = (0.01, 0.33, −0.01). Here k is in the reciprocal axes of the conventional cell."]}, "run_times": {"relaxation_and_ground_state": ["The learned potential PET-OMat, first guess at the structure, which DFT may not use (36 atoms): 14 s on 4 vCPUs (AMD EPYC).", "r²SCAN+U single point (36 atoms, 3×3×3 k-mesh, spin-polarised): 62 s on 16 vCPUs (AMD EPYC).", "r²SCAN+U search for the lowest filling of the orbitals, 3 runs (36 atoms, spin-polarised, light settings): from 6.2 min (8 k-points) to 35 min (9 k-points) on 4 vCPUs (AMD EPYC), summing to 59 min.", "r²SCAN+U single point, 62 runs (spin-polarised): from 25 s (36 atoms, 3×3×3 k-mesh, light settings) to 21 min (72 atoms, 72 k-points) on 16 vCPUs (AMD EPYC), summing to 2.1 h.", "r²SCAN+U relaxation, 12 runs (spin-polarised): from 4.4 min (72 atoms, 12 k-points, 7 steps) to 28 min (72 atoms, 24 k-points, 25 steps) on 16 vCPUs (AMD EPYC), summing to 2.0 h.", "r²SCAN+U single point with band energies, 3 runs (36 atoms, 144 k-points, spin-polarised): from 2.0 min (bands at 15 k-points) to 5.0 min (bands at 230 k-points) on 16 vCPUs (AMD EPYC), summing to 9.8 min.", "Together these used 71 vCPU-hours."]}}